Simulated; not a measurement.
{"formula": "Cs2Tl4O7", "space_group": "P-31m", "property": "band gap", "method": {"name": "HSE06, without phonons or spin–orbit coupling, but for the values that name the coupling", "program": "dft", "known_error": "In our tests on 150 semiconductors to which it gave 1 to 4 eV, HSE06 missed the measured gap by 0.3 eV on average, and was up to about 1 eV too narrow in ionic ones."}, "notes": ["The change that spin–orbit coupling makes to the gap is from HSE06 made self-consistent with it."], "values": {"band_gap_eV": 1.11, "gap_type": "indirect", "valence_top_at": "A", "conduction_bottom_at": "Γ", "least_direct_gap_eV": 1.15, "least_direct_gap_at": "Γ", "band_gap_with_spin_orbit_eV": 1.07, "least_direct_gap_with_spin_orbit_eV": 1.11}, "structure": {"cell": {"a": 5.943, "c": 7.633}, "sites": [["Cs", "2c", "1/3", "2/3", 0], ["Tl", "2d", "1/3", "2/3", 0.5], ["Tl", "2e", 0, 0, 0.2809], ["O", "1a", 0, 0, 0], ["O", "6k", 0.3586, 0, 0.3344]], "relaxed_in": "r²SCAN", "starting_structure": "a calculated one, made by putting other elements into a structure from the Materials Project or the Crystallography Open Database and relaxing it with the learned potential PET-OMat"}, "ground_state": {"method": "r²SCAN", "program": "dft", "energy_above_hull_meV_per_atom": 14, "band_gap_eV": 0.4, "band_gap_with_spin_orbit_eV": 0.34, "magnetic_order": "none"}, "notes_on_the_results": {"notes": ["The coupling changes the ground state's gap by at most a third, and on average narrows its direct gaps by under a third of the least one, so the bands are taken not to be inverted by it."]}, "run_times": {"this_property": ["HSE06 single point with band energies, 2 runs (13 atoms): 27 s (4×4×4 k-mesh, bands at 1 k-point) and 37 s (81 k-points, bands at 4 k-points) on 16 vCPUs (Intel Xeon).", "HSE06+SOC single point (13 atoms, 4×4×4 k-mesh): 2.4 min on 16 vCPUs (Intel Xeon).", "Together these used 55 vCPU-minutes."]}}